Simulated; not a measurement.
{"property": "energy of a planar fault", "host": "BP", "host_structure": "zinc-blende", "fault": "inclusion of four hexagonally stacked layers on (1 1 1)", "series": ["The inclusion of four hexagonally stacked layers on (1 1 1) in zinc-blende crystals", "Planar faults in zinc-blende BP"], "definition": "The energy is the excess over the perfect crystal, for each unit of the fault's area. The energy is the whole inclusion's, with both its faces.", "method": "r²SCAN, with plane waves and PAW, in a periodic cell of 38 atoms with no vacuum, and one fault in its 50 Å. The stacking defines the structure, so none was searched for. The atoms and the cell relaxed along the normal, keeping the threefold symmetry. The plane waves faded out smoothly about a cutoff of 300 eV, with Gaussian smearing of 0.01 eV, and energies are taken to zero width. It was relaxed on 8×8×1 k-points, and its energy is on 14×14×1. The DFT code's search for lower electronic states ran on each final structure, and included magnetic ones. HSE06, PBEsol and LDA repeated it as single points on r²SCAN's structures, at 300, 300 and 300 eV. The structures were scaled by 0.996 for PBEsol and 0.990 for LDA, which brings the pure host to that functional's own volume. HSE06 took the coarser mesh, and its energies add r²SCAN's change from that to the finer one. TASK gave band edges alone. There is no spin–orbit coupling, and no vibration or temperature. Neighbours are listed out to 2.40 Å, or to 1.22 times the nearest one's distance if that is more.", "known_errors": "Against measured intrinsic, I2 and single Shockley faults in 20 semiconductors, the median error was 10% (6 mJ/m²) in r²SCAN, 11% in HSE06, 18% in PBEsol and 29% in LDA. r²SCAN missed by a factor of 1.7 to 4.6 in ZnO, where it was low, and in GaN, InN, BeO, ZnS and ZnSe, where it was high. Other stackings' energies weren't checked. Cells half as long again moved 14 faults' energies by 1.2 mJ/m² (0.5%) on average, and at most by 9 (2.5%).", "fault_energy_mJ_per_m2": {"r2SCAN": 182, "HSE06": 179, "PBEsol": 117, "LDA": 122}, "agreement": "The methods agree on the sign. They span 65, or 43% of their mean size.", "band_edges": {"about": "These are one-electron levels of the repeated cell, with no exciton. Each shift is from the perfect crystal's edge, aligned by the atoms' potentials midway between faults, and a narrowing over the gap means that the bands overlap. r²SCAN looked for the edges at the crystal's valleys and along lines of the plane's zone, and the other functionals took its best k-points, which are in the cell's first two reciprocal vectors. A share is a level's within 6 Å of a fault's middle, where 26% of the atoms lie. A level that the fault binds weakly or repels depends on the faults' spacing, and on the field that their steps of potential leave between them. A shift away from the gap comes from the repetition, and a lone fault has none. Against 12 measured falls of an exciton's energy at stacking faults, HSE06's narrowing had a median error of 23% (0.03 eV). It was within 15% for six of seven faults in 4H-SiC and 78% too large for the (4,1) fault, and 31 to 52% too small in GaN, ZnO and GaAs. Other boundaries' levels weren't checked. Cells half as long again moved five narrowings by 0.02 eV (14%) on average, and more than doubled 3C-SiC's, which is polar.", "HSE06": {"perfect_gap_eV": 1.959, "narrowing_eV": 0.108, "last_filled_level": {"shift_eV": 0.148, "share_near_a_fault": 0.79, "k_in_the_plane": [0.0, 0.0]}, "first_empty_level": {"shift_eV": 0.04, "share_near_a_fault": 0.05, "k_in_the_plane": [0.417, 0.0]}}, "r2SCAN": {"perfect_gap_eV": 1.41, "narrowing_eV": 0.1, "last_filled_level": {"shift_eV": 0.14, "share_near_a_fault": 0.78, "k_in_the_plane": [0.0, 0.0]}, "first_empty_level": {"shift_eV": 0.039, "share_near_a_fault": 0.05, "k_in_the_plane": [0.417, 0.0]}}, "TASK": {"perfect_gap_eV": 1.479, "narrowing_eV": 0.104, "last_filled_level": {"shift_eV": 0.148, "share_near_a_fault": 0.77, "k_in_the_plane": [0.0, 0.0]}, "first_empty_level": {"shift_eV": 0.044, "share_near_a_fault": 0.04, "k_in_the_plane": [0.417, 0.0]}}, "agreement_on_the_narrowing": "The methods agree on the sign. They span 0.008, or 8% of their mean size."}, "rise_in_an_electron's_potential_energy_across_the_fault_towards_the_cation_face_eV": {"r2SCAN": -0.197, "HSE06": -0.206, "PBEsol": -0.205, "LDA": -0.21}, "at_the_fault_r2SCAN": {"energy_for_each_cell_of_the_plane_meV": 101.4, "area_of_that_cell_ang2": 8.91, "on_the_coarser_mesh_mJ_per_m2": 184, "expansion_along_the_normal_ang": 0.107, "before_relaxing_mJ_per_m2": 210, "layers_by_cubic_or_hexagonal_stacking": "cccccccchhhhccccccc", "nearest_inequivalent_atoms": [{"element": "B", "height_ang": -4.96, "stacking": "hexagonal", "neighbours_ang": "3 P at 1.965, 1 P at 1.986", "bader_charge_e": 0.65}, {"element": "P", "height_ang": -2.98, "stacking": "hexagonal", "neighbours_ang": "3 B at 1.967, 1 B at 1.986", "bader_charge_e": -0.66}, {"element": "B", "height_ang": -2.31, "stacking": "hexagonal", "neighbours_ang": "3 P at 1.967, 1 P at 1.982", "bader_charge_e": 0.65}, {"element": "P", "height_ang": -0.33, "stacking": "hexagonal", "neighbours_ang": "3 B at 1.967, 1 B at 1.982", "bader_charge_e": -0.65}, {"element": "B", "height_ang": 0.33, "stacking": "hexagonal", "neighbours_ang": "3 P at 1.967, 1 P at 1.983", "bader_charge_e": 0.65}, {"element": "P", "height_ang": 2.32, "stacking": "hexagonal", "neighbours_ang": "3 B at 1.967, 1 B at 1.983", "bader_charge_e": -0.65}, {"element": "B", "height_ang": 2.98, "stacking": "hexagonal", "neighbours_ang": "3 P at 1.967, 1 P at 1.984", "bader_charge_e": 0.65}, {"element": "P", "height_ang": 4.96, "stacking": "hexagonal", "neighbours_ang": "3 B at 1.966, 1 B at 1.984", "bader_charge_e": -0.67}]}, "perfect_crystal_r2SCAN": {"space_group": "F-43m (216)", "unstrained_cell_to_which_the_indices_refer": {"a_ang": 4.536, "b_ang": 4.536, "c_ang": 4.536, "alpha": 90.0, "beta": 90.0, "gamma": 90.0}, "bulk_modulus_at_fixed_shape_and_sites_GPa": 169, "unstrained_gap_eV": 1.41, "atoms": [{"element": "P", "neighbours_ang": "4 B at 1.964", "bader_charge_e": -0.68}, {"element": "B", "neighbours_ang": "4 P at 1.964", "bader_charge_e": 0.68}]}, "structure_r2SCAN": {"space_group": "P3m1 (156)", "cell_ang": [[3.208, 0.0, 0.0], [1.604, 2.778, 0.0], [0.0, 0.0, 49.87]], "atoms_ang": ["B 0.000 0.000 -0.051", "P 0.000 0.000 1.914", "B 3.208 1.852 2.568", "P 3.208 1.852 4.533", "B 1.604 0.926 5.187", "P 1.604 0.926 7.152", "B 0.000 0.000 7.806", "P 0.000 0.000 9.771", "B 3.208 1.852 10.425", "P 3.208 1.852 12.390", "B 1.604 0.926 13.044", "P 1.604 0.926 15.009", "B 0.000 0.000 15.663", "P 0.000 0.000 17.627", "B 3.208 1.852 18.282", "P 3.208 1.852 20.245", "B 1.604 0.926 20.902", "P 1.604 0.926 22.888", "B 3.208 1.852 23.552", "P 3.208 1.852 25.534", "B 1.604 0.926 26.198", "P 1.604 0.926 28.181", "B 3.208 1.852 28.844", "P 3.208 1.852 30.829", "B 1.604 0.926 31.489", "P 1.604 0.926 33.451", "B 0.000 0.000 34.105", "P 0.000 0.000 36.069", "B 3.208 1.852 36.724", "P 3.208 1.852 38.688", "B 1.604 0.926 39.343", "P 1.604 0.926 41.307", "B 0.000 0.000 41.962", "P 0.000 0.000 43.926", "B 3.208 1.852 44.581", "P 3.208 1.852 46.545", "B 1.604 0.926 47.200", "P 1.604 0.926 49.164"]}, "run_times": ["r²SCAN relaxation of the perfect crystal, in the DFT code (2 atoms): 7 s on 8 vCPUs (AMD EPYC).", "r²SCAN relaxation of a fault, with single points of it and of the perfect crystal, in the DFT code (38 atoms): 113 s on 16 vCPUs (Intel Xeon Platinum 8375C).", "HSE06 single points on r²SCAN's structures, in the DFT code (38 atoms): 135 s on 16 vCPUs (AMD EPYC).", "PBEsol search for the perfect crystal's volume, in the DFT code (2 atoms): 4 s on 8 vCPUs (AMD EPYC).", "PBEsol single points on r²SCAN's structures, in the DFT code (38 atoms): 37 s on 16 vCPUs (AMD EPYC).", "LDA search for the perfect crystal's volume, in the DFT code (2 atoms): 3 s on 8 vCPUs (AMD EPYC).", "LDA single points on r²SCAN's structures, in the DFT code (38 atoms): 76 s on 16 vCPUs (Intel Xeon Platinum 8259CL).", "TASK single points on r²SCAN's structures, in the DFT code (38 atoms): 108 s on 16 vCPUs (AMD EPYC)."]}